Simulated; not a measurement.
{"formula": "Ag2Zn3F8", "space_group": "C2/m", "property": "effective masses", "method": {"name": "r²SCAN without spin–orbit coupling or phonons, as the bare bands' conductivity masses, averaged over each edge's carriers at 300 K", "program": "The DFT code and BoltzTraP2 26.3.1"}, "notes": ["A carrier's mass is the harmonic mean over directions.", "The distance to the next band is the least at one k-point, among the states within 0.1 eV of the edge.", "Values are capped at 50 mₑ. A heavier mass is only rough, and the interpolation's noise can make it far too light.", "The remaining notes are on the crystal's structure and ground state.", "r²SCAN puts Cu's and Ag's filled d levels too high, so such a compound's gap is typically 1 to 2 eV too narrow, and can close."], "caution": "Some of these results are doubtful; see the notes after them.", "structure": {"cell": {"a": 10.942, "b": 6.244, "c": 5.277, "beta": 92.03}, "sites": [["Ag", "4i", 0.2786, 0, 0.9839], ["Zn", "2a", 0, 0, 0], ["Zn", "4h", 0, 0.2585, 0.5], ["F", "4i", 0.0974, 0, 0.6749], ["F", "4i", 0.3969, 0, 0.3633], ["F", "8j", 0.0988, 0.223, 0.1886]], "relaxed_in": "r²SCAN", "starting_structure": "a calculated one from the Alexandria database"}, "values": {"electron_mass_mₑ": 0.5, "electron_masses_by_direction_mₑ": {"at 14° from [101]": 0.48, "at 24° from [10−1]": 0.51, "along b": 0.53}, "electron_density_of_states_mass_mₑ": 0.5, "effective_density_of_conduction_states_at_300_K_per_cm3": 8.8e+18, "conduction_bottom_at": "Γ", "distance_to_the_next_conduction_band_eV": 4.49, "hole_mass_mₑ": 5.6, "hole_masses_by_direction_mₑ": {"at 17° from [101]": 2.2, "along b": 13, "at 21° from [10−1]": "over 50"}, "hole_density_of_states_mass_mₑ": 13, "effective_density_of_valence_states_at_300_K_per_cm3": 1.2e+21, "valence_top_at": "Γ", "distance_to_the_next_valence_band_eV": 0.04}, "ground_state": {"method": "r²SCAN", "program": "dft", "energy_above_hull_meV_per_atom": 57, "magnetic_order": "none"}, "notes_on_the_results": {"notes": ["Holes, whose edge lies at Γ: 2.25 mₑ at 17° from [101], 12.7 along b and 59 at 21° from [10−1], with a harmonic mean of 5.56. Their density-of-states mass, with all bands and valleys, is 12.9 mₑ. At the edge's own wavevector, the next band lies 0.12 eV lower. Among the states within 0.1 eV of the edge, that vertical distance falls to about 0.04 eV.", "The gap of these bands, 2.05 eV, is well under HSE06's with spin–orbit coupling, 3.54, so their edges may be other states than the real ones, or have other shapes."], "on_the_method": {"known_error": "We have no test on bands as narrow as its holes', whose masses depend strongly on the functional, and whose real carriers often hop as small polarons."}}, "run_times": {"this_property": ["r²SCAN single point with band energies, 5 runs (13 atoms, 50 k-points): from 8 s (bands at 86 k-points) to 29 s (bands at 287 k-points) on 16 vCPUs, summing to 70 s.", "BoltzTraP2, band interpolation and Boltzmann transport (13 atoms, 5 bands, 538 irreducible k-points): 7 s on 4 vCPUs (AMD EPYC).", "Together these used 19 vCPU-minutes."]}}